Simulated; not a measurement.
{"material": "amorphous Si₆₄Sr₃₆ oxide", "family": "silicate glasses and oxynitrides", "design": {"base": "Si", "second": "Sr", "second_percent": 36, "third": null, "third_percent": 0, "fourth": null, "fourth_percent": 0, "nitrogen": 0}, "nominal_atomic_percent": {"O": 62.12, "Si": 24.24, "Sr": 13.64}, "method": "One cell of this glass, which learned potentials quenched from the melt and DFT then relaxed. One cell's values scatter about the glass's. Springs kept the hot anions from pairing. So fast a quench leaves more disorder than a real glass has, and the composition may really crystallise or unmix. VASP then calculated the cells in r²SCAN+rVV10 at one k-point, without spin. A cell counts as relaxed if no force is over 0.15 eV/Å. A learned potential proposes how the ions follow a strain or a field, and directions in which it slides are pinned. That can leave one cell's modulus a fifth too high. The moduli are Voigt's averages, an upper bound. Neighbours are counted within 1.32 times the cation's usual distance to its three nearest anions, and their means are over the cations. The mean bond length averages each kind of bond's median. The formation energy is from the elements' crystals and molecules, whose runs had their own cutoff and k-meshes, with no correction. The electrons' responses are plain r²SCAN's. The spectrum is of independent electrons on a finer mesh, with the empty bands raised by HSE06's shift. Tauc's line is fitted where α is 30,000 to 200,000 per cm, and no gap is given where it ends well below the cells' lowest transitions. The index is at 633 nm, from ε∞ in a finite field, with that spectrum's dispersion.", "check_against_measurements": {"summary": "Against measurements on dense films and bulk glasses of oxides and oxynitrides, this method's mean error, and its root-mean-square error in a change, were: density 1% low and 5% (45 cases); Young's modulus 18% low and 21% (29 cases); index 1% high and 3% (34 cases); dielectric constant κ 3% low and 37% (76 cases); Tauc gap 13% low and 23% (31 cases, and 1 with no value). Over amorphous materials of all sorts, they were 1% high and 2% for 50 bond lengths, and 1% high and 13% for 53 coordination numbers. No formation energy or thermal conductivity was compared.", "properties": {"density": {"bar": "met", "least_change_taken_as_resolved": "12%"}, "Young's modulus": {"bar": "missed, with an error in a change of 21% (23% among films), against a bar of 11% and 64% for predicting no change", "least_change_taken_as_resolved": "26%"}, "refractive index": {"bar": "missed, with an error in a change of 4.1% among films, against a bar of 3.5% and 19% for predicting no change", "least_change_taken_as_resolved": "7%"}, "dielectric constant κ": {"bar": "missed, with an error in a change of 37% (45% among films), against a bar of 15% and 90% for predicting no change", "least_change_taken_as_resolved": "57%"}, "Tauc gap": {"bar": "missed, with an error in a change of 23%, against a bar of 9% and 39% for predicting no change", "least_change_taken_as_resolved": "26%"}, "mean bond length": {"bar": "missed, with an error in a change of 2.7% among films, against a bar of 2% and 22% for predicting no change", "least_change_taken_as_resolved": "4%"}, "mean coordination number": {"bar": "missed, with an error in a change of 13% (15% among films), against a bar of 10% and 69% for predicting no change", "least_change_taken_as_resolved": "17%"}}}, "atoms_in_the_cell": {"O": 62, "Si": 24, "Sr": 14}, "density_g_per_cm3": 3.344, "youngs_modulus_gpa": 61.534, "mean_coordination": 5.184, "mean_bond_length_angstrom": 2.149, "formation_energy_ev_per_atom": -3.125, "bulk_modulus_gpa": 38.058, "shear_modulus_gpa": 25.003, "failures": [], "structure_from_the_learned_potential": {"cubic_cell_side_angstrom": 11.394, "positions_angstrom": {"O": [[7.821, 2.165, 1.68], [10.424, 4.96, 7.587], [10.32, 6.827, 5.66], [0.329, 2.844, 9.987], [3.661, 3.337, 1.057], [4.13, 9.901, 4.649], [7.228, 11.059, 1.12], [1.335, 5.758, 10.26], [6.137, 0.387, 4.4], [4.991, 7.328, 0.401], [2.312, 10.133, 2.647], [6.605, 9.283, 3.947], [4.583, 9.843, 2.067], [3.953, 5.809, 9.888], [10.862, 10.459, 3.005], [6.195, 4.948, 1.063], [4.331, 5.468, 4.248], [2.595, 5.572, 2.063], [6.467, 5.806, 10.074], [8.882, 8.809, 4.811], [9.8, 0.299, 5.706], [5.829, 10.043, 6.457], [8.968, 4.205, 2.842], [3.41, 0.892, 1.88], [0.17, 7.41, 7.862], [11.243, 3.755, 5.302], [11.15, 9.369, 5.865], [5.409, 7.823, 8.607], [11.076, 7.956, 3.462], [1.033, 3.801, 0.917], [6.348, 10.854, 9.316], [5.363, 5.285, 7.751], [10.945, 0.001, 7.744], [4.12, 1.722, 5.558], [3.162, 10.32, 11.34], [1.22, 0.215, 5.606], [2.178, 1.097, 8.912], [0.634, 1.112, 0.592], [10.037, 3.116, 0.549], [5.141, 2.461, 3.143], [2.501, 8.678, 6.865], [2.109, 3.205, 3.223], [6.318, 2.17, 8.511], [9.711, 2.519, 7.259], [2.446, 6.249, 7.874], [8.33, 0.435, 8.054], [0.481, 8.888, 0.926], [6.851, 7.078, 5.456], [9.304, 8.877, 1.743], [10.104, 1.781, 2.849], [8.964, 7.043, 8.063], [7.705, 1.424, 10.512], [7.55, 7.34, 0.466], [3.352, 7.728, 3.291], [7.926, 7.068, 3.039], [1.904, 8.542, 9.43], [6.559, 2.946, 5.199], [2.709, 3.739, 9.094], [5.548, 1.688, 0.577], [0.911, 3.013, 7.484], [9.91, 6.35, 1.253], [1.799, 5.936, 4.574]], "Si": [[4.476, 2.096, 1.739], [10.284, 6.611, 7.311], [7.06, 0.863, 9.079], [7.152, 1.151, 0.62], [3.582, 9.291, 3.266], [7.53, 7.974, 4.352], [9.271, 2.868, 2.055], [11.285, 10.957, 6.119], [3.026, 6.127, 3.597], [5.313, 6.29, 9.003], [10.927, 3.586, 6.817], [2.346, 3.956, 1.854], [1.759, 7.835, 8.001], [1.555, 2.543, 8.92], [5.457, 1.897, 4.709], [9.626, 0.889, 7.246], [10.431, 8.286, 4.918], [10.916, 9.104, 2.175], [0.169, 2.567, 0.22], [8.736, 7.356, 1.591], [2.5, 5.38, 9.265], [6.222, 6.324, 0.282], [3.31, 10.737, 1.441], [5.736, 10.286, 4.909]], "Sr": [[8.618, 11.23, 3.219], [2.538, 3.731, 5.526], [10.404, 5.425, 10.535], [3.294, 11.12, 6.975], [11.029, 5.334, 3.471], [7.266, 3.971, 7.167], [2.494, 7.571, 0.203], [7.397, 8.971, 7.848], [0.909, 0.959, 3.189], [0.965, 10.647, 10.33], [5.827, 9.5, 11.252], [4.454, 7.246, 6.228], [5.169, 3.523, 10.28], [6.628, 4.736, 3.386]]}}, "structure_relaxed_by_dft": {"cubic_cell_side_angstrom": 11.283, "positions_angstrom": {"O": [[7.74, 2.022, 1.66], [10.344, 4.881, 7.52], [10.239, 6.697, 5.567], [0.343, 2.753, 9.936], [3.679, 3.383, 1.113], [4.109, 9.91, 4.618], [7.133, 10.84, 0.951], [1.283, 5.638, 10.231], [6.214, 0.377, 4.482], [5.057, 7.26, 0.421], [2.221, 10.094, 2.687], [6.511, 9.127, 3.842], [4.47, 9.796, 2.019], [3.876, 5.821, 9.796], [10.778, 10.355, 3.048], [6.253, 4.85, 0.946], [4.26, 5.42, 4.219], [2.491, 5.567, 2.084], [6.403, 5.738, 9.859], [8.795, 8.668, 4.711], [9.741, 0.273, 5.637], [5.852, 9.708, 6.369], [8.821, 4.177, 2.784], [3.295, 0.949, 1.874], [0.064, 7.377, 7.843], [11.155, 3.631, 5.234], [11.038, 9.217, 5.838], [5.355, 7.911, 8.672], [11.025, 7.853, 3.395], [1.015, 3.676, 1.005], [5.99, 10.995, 9.071], [5.193, 5.457, 7.561], [10.769, 11.201, 7.735], [4.154, 1.695, 5.592], [3.051, 10.269, 11.21], [1.265, 0.168, 5.672], [2.183, 1.022, 8.869], [0.591, 0.996, 0.654], [9.911, 3.031, 0.542], [5.15, 2.374, 3.151], [2.448, 8.571, 6.793], [2.161, 3.22, 3.306], [6.339, 2.412, 8.34], [9.627, 2.463, 7.235], [2.294, 6.112, 7.784], [8.145, 0.397, 7.907], [0.56, 8.854, 0.91], [6.817, 6.797, 5.231], [9.289, 8.812, 1.646], [9.996, 1.778, 2.877], [8.741, 6.876, 7.86], [7.592, 1.435, 10.337], [7.666, 7.186, 0.261], [3.317, 7.703, 3.334], [7.866, 6.999, 2.857], [1.892, 8.4, 9.358], [6.553, 2.998, 5.184], [2.72, 3.671, 9.061], [5.459, 1.629, 0.563], [0.939, 2.953, 7.441], [9.965, 6.277, 1.227], [1.741, 5.933, 4.623]], "Si": [[4.439, 2.08, 1.754], [10.144, 6.511, 7.211], [6.9, 1.011, 8.877], [7.052, 1.076, 0.545], [3.519, 9.269, 3.264], [7.465, 7.823, 4.214], [9.137, 2.816, 2.046], [11.196, 10.795, 6.118], [2.946, 6.109, 3.618], [5.206, 6.342, 8.903], [10.841, 3.497, 6.754], [2.335, 3.932, 1.906], [1.69, 7.724, 7.919], [1.57, 2.472, 8.872], [5.491, 1.893, 4.74], [9.492, 0.847, 7.17], [10.353, 8.167, 4.84], [10.877, 9.039, 2.157], [0.158, 2.46, 0.275], [8.757, 7.277, 1.474], [2.435, 5.305, 9.203], [6.279, 6.254, 0.198], [3.163, 10.688, 1.429], [5.738, 10.151, 4.865]], "Sr": [[8.527, 11.081, 3.109], [2.643, 3.786, 5.609], [10.248, 5.251, 10.421], [3.356, 10.994, 7.035], [10.946, 5.219, 3.419], [7.233, 4.326, 7.021], [2.48, 7.457, 0.235], [7.409, 8.981, 7.917], [0.888, 1.024, 3.333], [0.861, 10.485, 10.202], [5.508, 9.492, 10.95], [4.461, 7.305, 6.093], [5.152, 3.527, 10.203], [6.522, 4.73, 3.334]]}}, "run_times": ["melt and quench on the learned potential PET-MAD-S 1.6 (with VASP's single points, to correct its pressure), 6 runs (98 to 100 atoms): 4,868 to 7,046 s each on 4 vCPUs (AMD EPYC, Intel Xeon).", "r²SCAN+rVV10 relaxation in VASP, 6 runs (98 to 100 atoms): 543 to 2,410 s each on 16 vCPUs (AMD EPYC).", "r²SCAN response to a field in VASP, 4 runs (98 to 100 atoms): 897 to 1,980 s each on 16 vCPUs (AMD EPYC, Intel Xeon).", "r²SCAN+rVV10 force constants in VASP, 4 runs (98 to 100 atoms): 424 to 610 s each on 16 vCPUs (AMD EPYC, Intel Xeon).", "r²SCAN+rVV10 elastic constants in VASP, 6 runs (98 to 100 atoms): 930 to 1,606 s each on 16 vCPUs (AMD EPYC, Intel Xeon).", "HSE06 levels in VASP, 4 runs (98 to 100 atoms): 177 to 322 s each on 16 vCPUs (AMD EPYC).", "r²SCAN optical spectrum in VASP, 4 runs (98 to 100 atoms): 414 to 1,134 s each on 16 vCPUs (AMD EPYC, Intel Xeon)."]}